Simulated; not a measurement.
{"formula": "Zr6PdBi2", "space_group": "P-62m", "property": "surface energy and work function", "of": {"face": "(0 0 0 1)", "terminations": ["Zr3Pd, with Zr3Bi2 at 1.87 Å beneath it as cut", "Zr3Bi2, with Zr3Pd at 1.87 Å beneath it as cut"]}, "method": {"name": "r²SCAN on a slab", "program": "dft", "known_error": "In our r²SCAN tests, work functions were 0.2 eV too low on average and up to 0.7 (37 faces of 16 crystals), and five elements' mean surface energies within 21% of measurement; compounds' are untested."}, "notes": ["The surface stress is rough: in our test on one face of a metal, it went from 0.8 to 1.9 N/m with the mesh and the thickness.", "The cut breaks 27.3 Zr–Zr (3.35 to 3.73 Å), 10.9 Zr–Bi (3.06 Å) and 5.5 Zr–Pd (2.71 Å) bonds per nm², for the two new faces together.", "The slab's two sides differ, so its energy and stress are their means, and any pair of numbers is in the order of the terminations.", "The slab is bare and stoichiometric. A learned potential (PET-OMat) chose its cut and starting positions, from which r²SCAN relaxed it, with its middle held. A reconstruction may have been missed, and no other thickness was tried.", "The values leave out spin–orbit coupling."], "structure": {"cell": {"a": 7.961, "c": 3.73}, "sites": [["Zr", "3f", 0.4007, 0, 0], ["Zr", "3g", 0.7534, 0, 0.5], ["Pd", "1a", 0, 0, 0], ["Bi", "2d", "1/3", "2/3", 0.5]], "relaxed_in": "r²SCAN", "starting_structure": "a calculated one, made by putting other elements into a structure from the Materials Project or the Crystallography Open Database and relaxing it with the learned potential PET-OMat", "slab": {"atoms": 27, "thickness_A": 11.2, "surface_cell": {"a": 7.96, "b": 7.96, "gamma": 120.0}}}, "values": {"mean_surface_energy_J_per_m2": 1.63, "work_function_eV": [3.45, 3.68], "mean_tensile_surface_stress_averaged_over_directions_N_per_m": 1.1, "outer_atoms_move_out_from_slab_middle_A": [{"Zr": -0.23, "Pd": -0.04}, {"Zr": -0.24, "Bi": 0.26}]}, "ground_state": {"method": "r²SCAN", "program": "dft", "energy_above_hull_meV_per_atom": 0, "magnetic_order": "none"}, "run_times": {"this_property": ["The learned potential PET-OMat, first guess at the structure, which DFT may not use (9 atoms): 11 s on 4 vCPUs (AMD EPYC).", "The learned potential PET-OMat, screening and relaxations of candidate slabs, 3 runs (at most 112 atoms): from 37 s (1 face) to 5.0 min (9 faces) on 16 vCPUs, summing to 6.4 min.", "r²SCAN relaxation in a fixed cell, 3 runs (cell with vacuum): from 22 s (18 atoms, 50 k-points, 5 steps) to 61 s (27 atoms, 25 k-points, 6 steps) on 16 vCPUs, summing to 1.9 min.", "r²SCAN single point, 3 runs (cell with vacuum): from 24 s (27 atoms, 49 k-points) to 95 s (27 atoms, 60 k-points) on 16 vCPUs, summing to 2.5 min.", "r²SCAN single point, 3 runs (9 atoms): from 66 s (882 k-points) to 3.8 min (1,050 k-points) on 4 vCPUs (Intel Xeon), summing to 7.3 min.", "Together these used 3.4 vCPU-hours.", "These runs were for 3 cuts of its faces together."]}}